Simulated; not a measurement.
{"formula": "PdSe2", "space_group": "Pbca", "property": "vacancy", "of": {"defect": "Se vacancy", "charge": 0}, "method": {"name": "r²SCAN+rVV10 supercell, relaxed in a fixed cell", "program": "dft", "known_error": "In 25 pure metals the vacancy's energy was 0.3 eV from the measured one on average and up to 1.1 eV off; no alloy or metallic compound was checked, and of magnetic compounds only two oxides, whose O vacancies were 0.3 and 0.9 eV too high."}, "notes": ["It is in a supercell of 48 atoms that repeats every 11.3 Å.", "In the compound the chemical potential of Se is at most its element's, and wherever it is lower, the vacancy costs less by as much.", "The remaining notes are on the crystal's structure and ground state.", "A real form can lie above another if it is made at high pressure or temperature. DFT can also misrank two forms, as r²SCAN puts rutile above anatase, and hcp Co above bcc."], "caution": "The crystal's structure or ground state is in some doubt; see the notes after the results.", "structure": {"cell": {"a": 5.772, "b": 5.898, "c": 7.707}, "sites": [["Pd", "4a", 0, 0, 0], ["Se", "8c", 0.1116, 0.1186, 0.4063]], "relaxed_in": "r²SCAN+rVV10", "starting_structure": "a measured one from the Crystallography Open Database"}, "values": {"formation_energy_with_its_atom_put_in_its_element_eV": 2.13, "the_same_with_no_atom_moved_eV": 2.48, "element_as": "trigonal Se (space group P3_121)", "change_of_net_moment_muB": 0.0}, "ground_state": {"method": "r²SCAN+rVV10", "program": "dft", "energy_above_hull_meV_per_atom": 9, "magnetic_order": "none"}, "notes_on_the_results": {"notes": ["Relaxing moves the nearest atoms: 1 Se by 0.54 Å inwards; 2 Pd by between 0.01 Å inwards and 0.10 Å outwards. The distances that shorten by 0.4 Å or more, to under 3.6 Å, are 1 Pd–Se from 3.67 to 3.14 Å and 1 Pd–Se from 3.77 to 3.36 Å.", "A learned potential (PET-OMat) gave DFT its first guess, and found no other low minimum by pushing the atoms around this vacancy. From the undistorted crystal, DFT reached the same energy.", "The remaining notes are on the crystal's structure and ground state.", "The crystal lies 9 meV per atom above another structure of this formula, one built by analogy with a form of PtSe₂, in space group P-3m1.", "The ground state's bands, in r²SCAN+rVV10, touch or overlap only slightly, and that functional can close a real gap."]}, "run_times": {"this_property": ["The learned potential PET-OMat, relaxations of a supercell with a vacancy (47 atoms, 1 defect position): 30 s on 16 vCPUs (AMD EPYC).", "r²SCAN+rVV10 relaxation in a fixed cell, 3 runs (16 k-points): from 10 min (48 atoms, 4 steps) to 15 min (47 atoms, 11 steps) on 16 vCPUs, summing to 39 min.", "r²SCAN+rVV10 single point, 7 runs: from 13 s (12 atoms, 500 k-points) to 21 min (47 atoms, 5×5×5 k-mesh) on 16 vCPUs, summing to 42 min.", "r²SCAN+rVV10 single point (12 atoms, 64 k-points): 16 s on 4 vCPUs (AMD EPYC).", "Together these used 22 vCPU-hours.", "Its runs, timed or not, include those on the perfect crystal, but not any shared ones behind its element's energy."]}}